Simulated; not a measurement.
{"material": "amorphous P₁₅Ge₅Te₄₅S₃₅", "nominal_atomic_percent": {"Ge": 5.0, "P": 15.0, "S": 35.0, "Te": 45.0}, "how_its_cells_were_made": "A learned potential (a NEP) cooled 6 melts of about 100 atoms (starting temperature 1200 K) at 0.7 K/ps, under 0.3 GPa, and another, PET-MAD, annealed them. VASP, in r²SCAN+rVV10 without spin, then relaxed each glass's atoms and volume at 0 K. The melts were cooled under a load, which was chosen to bring six trial glasses near their measured densities. So fast a quench leaves more disorder than a real glass has, and the composition may really crystallise or unmix.", "caution": "Some of these results are doubtful; see the notes after them.", "cells": 6, "density": {"method": "The volume that VASP's r²SCAN+rVV10 gave after the learned potential's quench.", "known_error": "It was about 4% under the measured density in 32 chalcogenide glasses and films.", "g_per_cm3": 4.16}, "thermal_conductivity": {"method": "Calculated by the harmonic theory of Allen and Feldman, in r²SCAN+rVV10 without spin, by our plane-wave PAW DFT code. That relaxed each cell's atoms again at its volume, to 0.003 eV/Å, and found its force constants by perturbation theory, at 300 eV and Γ. They were interpolated to 4×4×4 wavevectors, with the long-ranged forces of the Born charges. Those forces are left out in cells 2, 3, 4 and 6, and the levels there are smeared by 0.05 eV. A mode's diffusivity sums its couplings to the others by the heat flux, and we gave that sum's delta function a Gaussian's standard deviation of 0.42 to 0.46 meV, which is four spacings of the lower half of the modes. The modes have Bose–Einstein statistics, and the structure is frozen at every temperature. Anharmonicity, the long free paths of sound waves, any electrons' heat and a film's interfaces are left out.", "known_error": "It usually reads low, and it failed its check on changes. For about 35 chalcogenide glasses and films at room temperature, it gave a median of about 0.75 of the measured value, and 0.6 to 1.15 for eight in ten. Most bulk selenides read about 0.7, as did Ge₂Sb₂Te₅, the best-measured film, while one laboratory's films and two Te-rich glasses mostly read high. It followed the changes among bulk Ge–Ga–Se glasses, but among like tellurides it did worse than assuming none. Other temperatures are unchecked, and many such glasses soften or crystallise below 600 K.", "numerical_tests": "In tests on about ten chalcogenide cells, another k-point moved the value at 300 K by up to 4%, and the recommended 500 eV by about 1% at most. Leaving out the Born charges' forces lowered it by 2 to 6%. VASP's force constants, with our own sum, gave 7% more in one cell. Twice the atoms moved GeSe₂'s by −1 ± 3%.", "at_300_k_w_per_m_k": 0.131, "its_standard_error_over_the_cells": 0.004, "by_cell_at_300_k_w_per_m_k": {"1": 0.124, "2": 0.123, "3": 0.141, "4": 0.123, "5": 0.137, "6": 0.139}, "thermal_diffusivity_at_300_k_mm2_per_s": 0.106, "by_temperature_w_per_m_k": {"100 K": 0.12, "150 K": 0.126, "200 K": 0.129, "250 K": 0.13, "300 K": 0.131, "400 K": 0.132, "500 K": 0.132, "600 K": 0.133}, "notes_on_the_results": {"cautions": ["Cell 3: Its response to a field was very uneven, or off by over 10% by the program's estimate, so it was run again without the field."]}}, "minimum_thermal_conductivity": {"method": "Cahill and Pohl's formula, for comparison, with the speeds of sound from Voigt's averages of VASP's r²SCAN+rVV10 elastic constants. For those a learned potential proposed how the ions follow a strain.", "known_error": "It reads high. For about 35 chalcogenides, the value at 300 K was a median 1.3 times the measured one, and 1.1 to 2.1 for eight in ten. Such cells' Young's moduli average about 14% under the measured ones, so the speeds are probably a little low.", "longitudinal_and_transverse_speeds_km_per_s": [2.34, 1.26], "at_300_k_w_per_m_k": 0.27, "at_high_temperature_w_per_m_k": 0.28}, "thermodynamics": {"method": "Our harmonic sums over the same r²SCAN+rVV10 modes of our DFT code, at constant volume.", "known_error": "They weren't checked against measurements. They leave out anharmonicity, expansion, the glass transition and the configurational entropy.", "heat_capacity_j_per_g_k": {"100 K": 0.209, "150 K": 0.249, "200 K": 0.273, "250 K": 0.287, "300 K": 0.297, "400 K": 0.308, "500 K": 0.313, "600 K": 0.316}, "vibrational_entropy_at_300_k_j_per_k_and_mole_of_atoms": 39.6, "zero_point_energy_mev_per_atom": 32.8}, "vibrations": {"method": "Our sums over the same harmonic r²SCAN+rVV10 modes and Allen–Feldman diffusivities of our DFT code, with the cells pooled. A participation ratio is 1 where all atoms share a mode's energy equally.", "known_error": "They weren't checked against measurements. In four cells of various glasses, VASP's wavenumbers agreed within about 5 cm⁻¹ (root mean square). So small a cell describes the lowest band poorly, and overstates a localised mode's participation ratio.", "columns": ["per cent of the modes", "their mean diffusivity in mm²/s", "per cent of the conductivity at 300 K", "their mean participation ratio at Γ", "per cent of the infrared intensity at Γ, by the Born charges of cells 1 and 5"], "by_wavenumber_per_cm": {"0 to 50": [17.6, 0.273, 49.5, 0.34, 3.0], "50 to 100": [23.4, 0.142, 33.9, 0.35, 10.3], "100 to 150": [14.9, 0.063, 9.4, 0.24, 8.4], "150 to 200": [14.7, 0.037, 5.2, 0.18, 6.1], "200 to 250": [5.1, 0.015, 0.7, 0.12, 6.0], "250 to 300": [3.0, 0.005, 0.1, 0.06, 3.9], "300 to 350": [4.3, 0.007, 0.3, 0.05, 6.9], "350 to 400": [5.7, 0.011, 0.5, 0.09, 17.6], "400 to 450": [4.3, 0.006, 0.2, 0.06, 6.9], "450 to 500": [3.6, 0.004, 0.1, 0.05, 4.9], "500 to 550": [1.5, 0.002, 0.0, 0.04, 5.7], "550 to 600": [0.4, 0.005, 0.0, 0.03, 5.0], "600 to 650": [0.8, 0.008, 0.0, 0.03, 10.0], "650 to 700": [0.5, 0.002, 0.0, 0.03, 5.3], "700 to 750": [0.1, 0.0, 0.0, 0.02, 0.0]}}, "notes_on_the_results": {"caution": ["Some or all of this glass's cells have partly unmixed, into domains about as wide as a cell. So the values can depend on the cell's size, and needn't be a uniform glass's. "]}, "run_times": ["r²SCAN+rVV10 relaxation, perturbation theory with a field and Allen–Feldman sums in our DFT code, 3 runs (97 atoms): 541 to 744 s each on 16 vCPUs (AMD EPYC).", "r²SCAN+rVV10 relaxation, perturbation theory and Allen–Feldman sums in our DFT code, 4 runs (97 to 103 atoms): 628 to 932 s each on 16 vCPUs (AMD EPYC)."]}